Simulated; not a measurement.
{"material": "amorphous Ge₂₅Si₁₃Te₅₂Se₁₀", "family": "selector and phase-change alloys", "design": {"base": "Te", "second": "Se", "second_percent": 10, "third": "Si", "third_percent": 13, "fourth": "Ge", "fourth_percent": 25}, "nominal_atomic_percent": {"Ge": 25.0, "Se": 10.0, "Si": 13.0, "Te": 52.0}, "method": "One cell of this glass, which learned potentials quenched from the melt and DFT then relaxed. One cell's values scatter about the glass's. The melts were cooled under a load, which was chosen to bring six trial glasses near their measured densities. So fast a quench leaves more disorder than a real glass has, and the composition may really crystallise or unmix. VASP then calculated the cells in r²SCAN+rVV10 at one k-point, without spin. A cell counts as relaxed if no force is over 0.15 eV/Å. A learned potential proposes how the ions follow a strain or a field, and directions in which it slides are pinned. That can leave one cell's modulus a fifth too high. The moduli are Voigt's averages, an upper bound. Neighbours are counted within 0.4 Å of the sum of their covalent radii but not across four-membered rings, and their means are over the atoms. The mean bond length averages each kind of bond's median. The formation energy is from the elements' crystals and molecules, whose runs had their own cutoff and k-meshes, with no correction. The electrons' responses are plain r²SCAN's. The spectrum is of independent electrons on a finer mesh, with the empty bands raised by HSE06's shift. Tauc's line is fitted where α is 100,000 to 400,000 per cm. The index is at 1550 nm, from that spectrum alone. The index leaves out the defects' absorption, below the Tauc gap or under 0.25 eV in r²SCAN. A nearly gapless cell's index can be a fifth from the others'.", "check_against_measurements": {"summary": "Against measurements on chalcogenide films and glasses, this method's mean error, and its root-mean-square error in a change, were: density 3% low and 4% (32 cases, and 1 with no value); Young's modulus 14% low and 20% (32 cases); index 7% high and 11% (18 cases); dielectric constant κ 4% high and 24% (8 cases, and 2 with no value); Tauc gap 22% low and 29% (27 cases). Over amorphous materials of all sorts, they were 1% high and 2% for 50 bond lengths, and 1% high and 13% for 53 coordination numbers. Between like materials the Tauc gap did no better than predicting no change. There were too few cases to judge dielectric constant κ. No formation energy or thermal conductivity was compared.", "properties": {"density": {"bar": "met", "least_change_taken_as_resolved": "10%"}, "Young's modulus": {"bar": "missed, with an error in a change of 20%, against a bar of 13% and 44% for predicting no change", "least_change_taken_as_resolved": "22%"}, "refractive index": {"bar": "missed, with an error in a change of 11%, against a bar of 3.5% and 22% for predicting no change", "least_change_taken_as_resolved": "13%"}, "mean bond length": {"bar": "missed, with an error in a change of 2.7% among films, against a bar of 2% and 22% for predicting no change", "least_change_taken_as_resolved": "4%"}, "mean coordination number": {"bar": "missed, with an error in a change of 13% (15% among films), against a bar of 10% and 69% for predicting no change", "least_change_taken_as_resolved": "17%"}}, "failed": {"Tauc gap, between like materials": "an error in a change of 29%, against a bar of 9% and 24% for predicting no change"}}, "atoms_in_the_cell": {"Ge": 25, "Se": 10, "Si": 13, "Te": 52}, "density_g_per_cm3": 4.815, "youngs_modulus_gpa": 16.587, "mean_coordination": 2.74, "mean_bond_length_angstrom": 2.575, "formation_energy_ev_per_atom": -0.018, "static_dielectric_constant": 15.544, "refractive_index": 3.455, "tauc_gap_ev": 0.732, "bulk_modulus_gpa": 14.978, "shear_modulus_gpa": 6.305, "electronic_dielectric_constant": 10.2, "hse06_gap_between_levels_at_gamma_ev": 0.86, "failures": [], "structure_from_the_learned_potential": {"cubic_cell_side_angstrom": 14.721, "positions_angstrom": {"Ge": [[0.013, 11.424, 12.243], [4.28, 4.475, 11.477], [14.115, 5.199, 9.274], [5.895, 7.81, 5.651], [4.289, 4.568, 2.138], [3.771, 0.161, 2.03], [0.472, 8.394, 10.361], [13.29, 12.207, 9.1], [2.397, 2.706, 8.791], [8.67, 12.005, 13.88], [12.161, 0.744, 0.584], [11.105, 3.958, 10.953], [4.48, 7.142, 13.679], [5.808, 4.035, 7.567], [12.593, 11.615, 13.669], [9.329, 0.432, 11.929], [0.392, 13.968, 0.911], [7.065, 14.126, 1.059], [4.701, 8.117, 2.281], [2.377, 10.393, 0.841], [11.535, 8.014, 12.223], [7.05, 12.077, 7.479], [9.147, 1.996, 7.772], [8.998, 5.596, 6.331], [7.214, 1.463, 2.536]], "Se": [[6.454, 9.126, 3.698], [0.613, 7.063, 8.409], [0.884, 10.229, 6.854], [12.866, 9.701, 3.243], [9.543, 8.909, 10.996], [11.693, 9.295, 6.77], [13.458, 6.726, 5.271], [9.501, 11.285, 4.882], [1.299, 14.049, 7.056], [0.498, 8.955, 0.545]], "Si": [[0.56, 7.054, 3.907], [14.607, 12.286, 7.052], [9.751, 9.109, 5.564], [10.06, 2.196, 3.975], [0.113, 4.824, 11.525], [11.261, 11.502, 6.307], [0.353, 5.248, 2.444], [8.236, 8.089, 12.603], [3.148, 13.007, 8.008], [2.626, 10.74, 8.277], [12.288, 7.468, 3.453], [5.536, 0.671, 9.428], [0.304, 9.12, 2.813]], "Te": [[6.729, 13.649, 13.23], [11.503, 9.448, 14.544], [8.528, 0.273, 4.513], [0.846, 6.993, 12.519], [14.195, 13.725, 10.956], [5.978, 2.331, 11.25], [5.396, 3.298, 14.685], [3.808, 1.01, 14.284], [4.837, 13.033, 6.193], [2.691, 4.259, 5.093], [2.683, 7.066, 5.234], [2.183, 10.671, 3.443], [10.81, 12.734, 8.456], [4.477, 9.087, 7.908], [3.447, 14.209, 10.206], [11.047, 1.631, 9.816], [0.236, 3.391, 4.16], [14.471, 1.326, 14.238], [1.866, 2.99, 11.523], [9.244, 12.818, 1.571], [6.549, 4.905, 5.176], [12.682, 12.906, 1.324], [10.566, 12.632, 12.183], [12.361, 1.637, 3.048], [13.102, 12.795, 5.146], [14.591, 3.127, 7.917], [1.955, 12.584, 14.08], [8.083, 8.308, 7.238], [9.768, 6.36, 13.82], [5.27, 12.804, 2.398], [12.812, 5.925, 1.489], [11.587, 5.873, 9.253], [8.129, 4.446, 8.704], [1.484, 14.493, 3.178], [8.686, 3.622, 2.387], [7.541, 13.895, 9.487], [5.357, 1.527, 7.047], [6.361, 6.471, 0.794], [10.947, 3.277, 6.065], [7.938, 9.553, 14.648], [6.124, 7.363, 11.541], [12.964, 9.819, 10.28], [9.775, 7.511, 3.574], [5.853, 10.899, 9.539], [3.778, 5.183, 8.778], [1.992, 4.81, 0.637], [12.885, 3.972, 12.865], [2.338, 10.18, 10.723], [8.812, 4.378, 12.167], [10.11, 1.75, 14.155], [4.824, 2.018, 3.527], [4.814, 9.792, 0.003]]}}, "structure_relaxed_by_dft": {"cubic_cell_side_angstrom": 14.907, "positions_angstrom": {"Ge": [[0.003, 11.544, 12.365], [4.265, 4.526, 11.63], [14.337, 5.233, 9.368], [5.947, 7.924, 5.576], [4.277, 4.661, 2.012], [3.86, 0.136, 2.114], [0.518, 8.482, 10.399], [13.453, 12.296, 9.251], [2.479, 2.743, 8.918], [8.769, 12.319, 14.001], [12.302, 0.767, 0.621], [11.295, 4.014, 11.145], [4.505, 7.321, 13.844], [5.865, 4.147, 7.715], [12.732, 11.761, 13.759], [9.429, 0.551, 12.096], [0.396, 14.172, 0.876], [7.158, 14.236, 1.208], [4.751, 8.352, 2.324], [2.363, 10.552, 0.807], [11.655, 8.087, 12.374], [7.093, 12.342, 7.64], [9.177, 2.098, 7.952], [8.993, 5.647, 6.32], [7.304, 1.326, 2.756]], "Se": [[6.641, 9.238, 3.645], [0.59, 7.125, 8.449], [0.992, 10.366, 7.018], [13.092, 9.784, 3.207], [9.715, 9.059, 11.056], [11.801, 9.346, 6.83], [13.666, 6.853, 5.288], [9.622, 11.406, 5.021], [1.272, 14.174, 7.273], [0.664, 8.892, 0.571]], "Si": [[0.598, 7.098, 3.913], [14.805, 12.37, 7.226], [9.881, 9.195, 5.59], [10.21, 2.117, 4.129], [0.164, 4.859, 11.637], [11.425, 11.572, 6.413], [0.327, 5.299, 2.436], [8.342, 8.302, 12.644], [3.172, 13.195, 8.187], [2.762, 10.88, 8.419], [12.481, 7.577, 3.474], [5.619, 0.715, 9.596], [0.347, 9.165, 2.815]], "Te": [[6.761, 13.959, 13.544], [11.733, 9.586, 14.669], [8.698, 0.164, 4.676], [1.009, 7.033, 12.532], [14.367, 13.854, 11.097], [6.068, 2.45, 11.345], [5.426, 3.36, 14.846], [3.899, 1.022, 14.549], [4.862, 13.351, 6.367], [2.614, 4.189, 5.029], [2.68, 6.999, 5.279], [2.093, 10.886, 3.402], [10.974, 12.795, 8.568], [4.657, 9.323, 7.875], [3.526, 14.424, 10.368], [11.114, 1.67, 10.001], [0.088, 3.472, 4.204], [14.625, 1.388, 14.466], [1.885, 2.981, 11.641], [9.347, 12.897, 1.587], [6.498, 4.939, 5.266], [12.882, 13.082, 1.241], [10.687, 12.953, 12.317], [12.48, 1.53, 3.156], [13.321, 12.811, 5.278], [14.85, 3.129, 8.046], [1.932, 12.775, 14.195], [8.165, 8.32, 7.21], [9.774, 6.56, 13.996], [5.328, 12.913, 2.515], [12.968, 6.03, 1.501], [11.792, 5.87, 9.388], [8.232, 4.634, 8.79], [1.519, 14.742, 3.154], [8.745, 3.484, 2.557], [7.638, 14.12, 9.712], [5.45, 1.611, 7.223], [6.241, 6.493, 0.867], [11.057, 3.219, 6.218], [8.023, 9.861, 14.617], [6.21, 7.438, 11.711], [13.141, 9.891, 10.389], [9.969, 7.639, 3.575], [5.947, 11.069, 9.658], [3.787, 5.259, 8.942], [1.929, 4.939, 0.576], [13.102, 4.115, 13.044], [2.453, 10.207, 10.848], [8.996, 4.523, 12.317], [10.297, 1.816, 14.357], [4.926, 1.924, 3.659], [4.802, 9.971, 14.875]]}}, "run_times": ["melt and quench on a learned NEP in LAMMPS, and an anneal on PET-MAD-S 1.6, 6 runs (100 atoms): 1,000 to 1,159 s each on 4 vCPUs (AMD EPYC).", "r²SCAN+rVV10 relaxation in VASP, 6 runs (100 atoms): 497 to 1,513 s each on 16 vCPUs (AMD EPYC).", "r²SCAN response to a field in VASP, 3 runs (100 atoms): 1,528 to 5,761 s each on 16 vCPUs (AMD EPYC, Intel Xeon).", "r²SCAN+rVV10 force constants in VASP, 3 runs (100 atoms): 631 to 788 s each on 16 vCPUs (AMD EPYC).", "r²SCAN+rVV10 elastic constants in VASP, 6 runs (100 atoms): 787 to 1,474 s each on 16 vCPUs (AMD EPYC).", "HSE06 levels in VASP, 4 runs (100 atoms): 188 to 246 s each on 16 vCPUs (AMD EPYC, Intel Xeon).", "r²SCAN optical spectrum in VASP, 4 runs (100 atoms): 702 to 1,082 s each on 16 vCPUs (AMD EPYC).", "r²SCAN response to a field in VASP, with no result: 158 s on 16 vCPUs (AMD EPYC)."]}